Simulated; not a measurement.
{"formula": "SrAg2SiS4", "space_group": "I222", "property": "point defect", "of": {"defect": "N on S's site"}, "method": {"name": "DD-RSH-CAM supercell at one k-point, with the atoms held where r²SCAN left them after a search in PBEsol, and corrected for its size", "program": "VASP 6.6.1, with our DFT code for the band gap and the permittivities, and pydefect 0.10.1 for the correction", "known_error": "Four deep acceptors' levels were 0.4 to 1.2 eV deeper than measured."}, "notes": ["Charges from +1 to −1 were calculated, in a supercell of 48 atoms whose images lie 10.2 Å apart. There, at one mean-value k-point, away from Γ, VASP relaxed ten defect structures with PBEsol, and then, with r²SCAN, the best at each charge that the defect held. A relaxation stops, often at its first step in the second functional, once it is predicted to gain under 4 meV more in the first or 8 meV in the second, and that gain is counted. One that runs out of steps may have up to 50 meV left. The size correction (after Kumagai and Oba) uses a static permittivity of 10.4 to 14.7 by axis.", "Only the nearest neighbours are listed, so longer bonds may be left out.", "A shallow level's depth isn't the hybrid's own, since the model takes its mass and permittivity from the study in r²SCAN.", "The remaining notes are on the crystal's structure and ground state.", "r²SCAN puts Cu's and Ag's filled d levels too high, so such a compound's gap is typically 0.6 to 1.1 eV too narrow, and can close."], "caution": "Some of these results are doubtful; see the notes after them.", "structure": {"cell": {"a": 6.747, "b": 6.841, "c": 7.626}, "sites": [["Ag", "4i", 0, 0, 0.2966], ["Sr", "2b", 0.5, 0, 0], ["Si", "2d", 0, 0.5, 0], ["S", "8k", 0.1827, 0.3164, 0.8422]], "relaxed_in": "r²SCAN", "starting_structure": "a calculated one, made by putting other elements into a structure from the Materials Project or the Crystallography Open Database and relaxing it with the learned potential PET-OMat"}, "values": {"host_band_gap_eV": 2.26, "stable_charges": [0, -1], "transition_levels": [{"charges": "0/-1", "above_valence_band_eV": 0.04, "below_conduction_band_eV": 2.22, "kind": "shallow acceptor"}]}, "ground_state": {"method": "r²SCAN", "program": "our DFT code", "energy_above_hull_meV_per_atom": 0, "magnetic_order": "none"}, "notes_on_the_results": {"notes": ["VASP then ran DD-RSH-CAM on two of the defect's structures and on the perfect cell, with the atoms held. Those are the states that were stable in r²SCAN or might become so, and the hybrid hasn't tested any other charge. The valence-band top is the perfect cell's highest level, moved by r²SCAN's step from its k-point to the true top, and the gap of 2.3 eV is DD-RSH-CAM's by our DFT code. DD-RSH-CAM's share of exact exchange falls from 100% at short range to 17% at long range, which is the inverse of the crystal's electronic permittivity, and is half way between at 0.4 Å.", "As the Fermi level rises through the gap, the defect's charge goes from 0 to −1. (0/−1) is shallow: no deeper state of its hole was found, and a hydrogen-like model with a calculated band mass of 0.43 free-electron masses binds it by roughly 0.04 eV. No positive state was found to be stable in the gap.", "Counting from the valence-band top, the study from r²SCAN's energies, in HSE06's gap of 1.7 eV, has (0/−1) shallow, about 0.04 eV from the valence-band top by a hydrogen-like model.", "At a charge of −1, it has 1 Si at 1.67 Å and 2 Ag at 2.13 to 2.20 Å, where S had 1 Si at 2.13 Å and 2 Ag at 2.51 to 2.71 Å, and lies 0.6 Å off the site, and one Ag atom has moved 1.0 Å towards the defect's site.", "In DD-RSH-CAM some of the charge is in a band at a charge of 0, so that state is left out.", "These further numbers aren't settled. A state at a charge of 0 isn't counted, since some of the charge is in a band. If it is counted, then by DD-RSH-CAM's own states, at 0 and −1, (0/−1) lies 0.00 eV above the valence-band top. The energy of so spread a hole depends on the cell. At its one k-point, the perfect crystal's highest filled level lies 0.37 eV below the valence-band top, and the hole gains up to 0.31 eV by exchange with itself."]}, "run_times": {"this_property": ["Our DFT code, r²SCAN DFPT permittivity and Born charges with their ground state (8 atoms, 96 k-points, further k-points of its own for the field's response): 23 s on 16 vCPUs (AMD EPYC).", "Our DFT code, RPA@r²SCAN dielectric matrix at one q-point with its ground state (8 atoms, 4 k-points, 734 empty bands, 150 eV screening cutoff): 13 s on 16 vCPUs (AMD EPYC).", "Our DFT code, DD-RSH-CAM single point (8 atoms, 96 k-points): 13 min on 16 vCPUs (AMD EPYC).", "Our DFT code, r²SCAN single point (8 atoms, 4×4×4 k-mesh): 5 s on 4 vCPUs (AMD EPYC).", "Our DFT code, HSE06 single point (8 atoms, 96 k-points): 4.3 min on 16 vCPUs (AMD EPYC).", "Our DFT code, r²SCAN single point with band energies (8 atoms, 108 k-points, bands at 4 k-points): 11 s on 4 vCPUs (AMD EPYC).", "Our DFT code, r²SCAN DFPT Γ-point phonons, permittivity and Born charges with their ground state (8 atoms, 96 k-points, further k-points of its own for the field's response): 96 s on 4 vCPUs (Intel Xeon Platinum 8488C).", "pydefect, finite-size charge corrections, 9 runs: 2 to 3 s each on 4 vCPUs (AMD EPYC), summing to 20 s.", "Its runs, timed or not, include those on the perfect crystal, and the semilocal search for the defect's structures."]}}